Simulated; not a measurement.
{"formula": "MgIn3", "space_group": "Pm-3m", "property": "Bader charges", "method": {"name": "r²SCAN, with Bader's analysis of the density", "program": "our DFT code", "known_error": "In our tests on over 100 crystals, our DFT code's and VASP's mean charges of an element differed by 0.01 e in the median, and by about 0.3 e at most, in perchlorates, where our DFT code's match a calculation with all the electrons."}, "notes": ["A Bader charge is not an oxidation state: in a salt it's usually smaller, and in an alloy it also counts how the atoms share the space.", "Our own script averages the atoms' charges, and gives any maximum of the density on a bond between two like atoms of a non-metal or metalloid to those atoms.", "Electrons between the atoms, as in an electride, count as an atom's unless the density has a maximum there."], "structure": {"cell": {"a": 4.598}, "sites": [["Mg", "1a", 0, 0, 0], ["In", "3c", 0, 0.5, 0.5]], "relaxed_in": "r²SCAN", "starting_structure": "a calculated one from the Materials Project"}, "values": {"mean_charges_e": {"Mg": 1.44, "In": -0.48}, "mean_basin_volumes_Å3": {"Mg": 8.5, "In": 29.6}}, "ground_state": {"method": "r²SCAN", "program": "our DFT code", "energy_above_hull_meV_per_atom": 15, "magnetic_order": "none"}, "run_times": {"this_property": ["Our DFT code, r²SCAN single point with Bader charges (4 atoms, 2,000 k-points): 9 s on 4 vCPUs (AMD EPYC)."]}}